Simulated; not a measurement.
{"formula": "Zr10Ga3Sb3", "space_group": "P-62m", "property": "Bader charges", "method": {"name": "r²SCAN, with Bader's analysis of the density", "program": "our DFT code", "known_error": "In our tests on over 100 crystals, our DFT code's and VASP's mean charges of an element differed by 0.01 e in the median, and by about 0.3 e at most, in perchlorates, where our DFT code's match a calculation with all the electrons."}, "notes": ["Sites are numbered by element in the order of the structure's list, and are given only where an element's atoms differ by 0.05 e or more.", "A Bader charge is not an oxidation state: in a salt it's usually smaller, and in an alloy it also counts how the atoms share the space.", "Our own script averages the atoms' charges, and gives any maximum of the density on a bond between two like atoms of a non-metal or metalloid to those atoms.", "Electrons between the atoms, as in an electride, count as an atom's unless the density has a maximum there.", "The values leave out spin–orbit coupling."], "values": {"mean_charges_e": {"Zr": 1.05, "Ga": -1.67, "Sb": -1.82}, "charges_of_unlike_sites_e": {"Zr1": 1.13, "Zr2": 1.02, "Zr3": 1.0}, "mean_basin_volumes_Å3": {"Zr": 18.0, "Ga": 24.6, "Sb": 29.5}}, "structure": {"cell": {"a": 8.319, "c": 5.71}, "sites": [["Zr", "3f", 0.2524, 0, 0], ["Zr", "3g", 0.7531, 0, 0.5], ["Zr", "4h", "1/3", "2/3", 0.2426], ["Ga", "3f", 0.6134, 0, 0], ["Sb", "3g", 0.3944, 0, 0.5]], "relaxed_in": "r²SCAN", "starting_structure": "a calculated one from the Materials Project"}, "ground_state": {"method": "r²SCAN", "program": "our DFT code", "energy_above_hull_meV_per_atom": 23, "magnetic_order": "none"}, "run_times": {"this_property": ["Our DFT code, r²SCAN single point with Bader charges (16 atoms, 324 k-points): 65 s on 4 vCPUs (AMD EPYC)."]}}